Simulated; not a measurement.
{"formula": "K4Mn3F12", "space_group": "I4_1/amd", "property": "magnetic ground state among collinear orders", "method": {"name": "r²SCAN+U (U = 1.7 eV on Mn)", "program": "dft", "known_error": "On oxides and halides with a U in our tests, it told rightly whether a magnet has a net moment or is an antiferromagnet in 158 of 184, missed measured ordered moments by 0.3 μB on average, and gave an order to 10 of 11 that really have none. Its competing phases and elements may have used any of our builds. Put on one zero, their energies agreed within 0.13 meV per atom in nine of ten, but about one magnetic run in fifty ended in another state."}, "notes": ["The moments are spins alone, and a site's is that within a sphere whose radius is about 0.4 of its atom's shortest bond.", "A label such as Mn1 counts that element's sites, in the structure's order.", "In our tests on five chlorides and bromides, the gap in r²SCAN with a U was up to 1.5 eV too narrow. We have tested no fluoride, whose gap may be several eV too narrow."], "caution": "Some of these results are doubtful; see the notes after them.", "values": {"magnetic_order": "antiferromagnetic", "kind_of_order_is_decided_in_this_method": true, "net_moment_μB_per_formula_unit": 0.0, "site_moments_μB": {"Mn1": [4.17, -4.17], "Mn2": [3.29, -3.29]}, "list_of_orders": [{"order": "the ground state's order (spins opposed in none of the Mn1–Mn2 pairs at 4.00 Å and all at 4.18 Å)", "energy_meV_per_magnetic_atom": -29}, {"order": "spins opposed in 1/4 of the Mn1–Mn2 pairs at 4.00 Å and 3/4 at 4.18 Å", "energy_meV_per_magnetic_atom": -17.0}, {"order": "spins opposed in none of the Mn1–Mn2 pairs at 4.00 Å and half at 4.18 Å", "energy_meV_per_magnetic_atom": -14.6}, {"order": "spins opposed in all of the Mn1–Mn2 pairs at 4.00 Å and all at 4.18 Å", "energy_meV_per_magnetic_atom": -8.4}, {"order": "parallel spins", "energy_meV_per_magnetic_atom": 0}]}, "structure": {"origin_choice": 2, "cell": {"a": 8.356, "c": 16.31}, "sites": [["K", "16f", 0.2756, 0, 0], ["Mn", "4a", 0, 0.75, 0.125], ["Mn", "8e", 0, 0.25, 0.1205], ["F", "8e", 0, 0.25, 0.0035], ["F", "8e", 0, 0.25, 0.2346], ["F", "16h", 0, 0.0025, 0.8789], ["F", "16h", 0, 0.0299, 0.6305]], "relaxed_in": "r²SCAN+U (U = 1.7 eV on Mn)", "starting_structure": "a measured one from the Crystallography Open Database"}, "ground_state": {"method": "r²SCAN+U", "program": "dft", "energy_above_hull_meV_per_atom": 0}, "notes_on_the_results": {"notes": ["By their coarse meshes of k-points, the list's energies can be several meV off.", "Spins are parallel out to 4.00 Å, and opposed in all of the Mn1–Mn2 pairs at 4.18 Å and in all of the Mn2–Mn2 pairs at 5.74 Å. The spins form alternating (110) layers, 3.0 Å apart. The pairs that F bridges at over 140° are Mn–F–Mn at 4.00 Å (180°), all parallel; and Mn–F–Mn at 4.18 Å (178°), all opposed.", "This is the lowest state found from 16 collinear starts. The list's distances and energies, per Mn, are from rougher runs with fewer k-points, on the structure relaxed from parallel spins. With the full k-points, and relaxed only where that promised a gain, this state lies 29 meV per Mn below parallel spins. Relaxing this order promised next to no gain, so its structure is the one to which the parallel start relaxed. The list leaves out further states, from −5.8 up.", "The electrons with a U may settle in several states, and this is the lowest that a search found in this cell."]}}